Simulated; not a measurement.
{"property": "adsorption energy", "adsorbate": "NH3", "adsorbate_name": "ammonia", "adsorbate_formula": "H3N", "surface": "bare α-MoO₃(010)", "series": ["Adsorption of the hydrides of C, N, O and F on bare α-MoO₃(010), changing the element", "Adsorption of ammonia and the methylamines on bare α-MoO₃(010), changing the number of methyl groups", "Adsorption of ammonia and the primary amines, RNH2, on bare α-MoO₃(010), changing the group R", "Adsorption of NHx on bare α-MoO₃(010), changing the number of H", "Adsorption of NH3 on bare oxides, changing the oxide"], "definition": "The energy of the slab with one adsorbate, less those of the relaxed clean slab and the free adsorbate, so that a negative one means binding. It has no zero-point, thermal or spin–orbit term.", "method": "Plane-wave PAW DFT, with a dipole correction and Gaussian smearing of 0.01 eV, extrapolated to none. r²SCAN+rVV10 relaxed the slabs at a cutoff of 570 eV with a shifted 2×2 mesh. rev-vdW-DF2, RPBE-D3, HSE06-D3 and ωB97M-V are self-consistent single points on those structures, at 510 eV (570 for ωB97M-V). D3 is the dftd3 library's, with zero damping for RPBE and Becke–Johnson damping for HSE06. The free adsorbate is in a box, at Γ. The DFT code's cutoffs are the middle of a smooth edge, and its single points have its search for lower electronic states. The slab's runs have no spin, and that with the adsorbate was tested for a magnetic state.", "slab": "The slab was cut from the bulk crystal, with one double layer of octahedra, of which the lower Mo and two in three of their O are held. Its cell has 54 O and 18 Mo, and one adsorbate on one side, which is 0.77 per nm².", "search": "The learned potential PET-MAD with D3 proposed poses from 80 starts and 48 further moves. DFT took a few steps in 10 trials, and went on to relax 4. The search was for the whole molecule, and didn't look for its reactions, whose products may lie much lower. Starts were put in contact, so a barrier may lie between the gas and a structure here.", "known_errors": "Against 25 measured energies of small molecules on bare MgO, TiO₂ and ZnO, r²SCAN+rVV10 passed our check. It missed them by 0.12 eV on average (20% of their mean), always binding too strongly, and changes between like cases by 0.08 eV (23%). The other methods' errors in the energies were 9% in rev-vdW-DF2, 17% in RPBE-D3, 24% in HSE06-D3 and 19% in ωB97M-V. In 76 adsorptions of molecules on silicon and, less often, its oxide and nitride, mostly weak ones, the mean differences from our values corrected to CCSD(T) were 8% (0.05 eV) for r²SCAN+rVV10, 10% for rev-vdW-DF2, 12% for ωB97M-V, 15% for RPBE-D3 and 17% for HSE06-D3. In 70 random cases, two searches that were at least as thorough as this one differed by over 0.05 eV in five (by up to 1.2 eV, or about 50%), and in a sixth only one of them found a minimum with the molecule whole. So a lower structure is missed in a few per cent or more. In 25 cases, 1.3 to 2 times the area moved the energy by 0.02 eV on average (1%), and 0.19 at most. In 27 cases on nine crystalline faces, a slab half as thick again moved it by 0.01 eV on average (1%) and 0.08 at most, but on rutile TiO₂(110) the thickness moved it by up to 0.3 eV (12%).", "notes": ["The face's indices are those of the setting Pbnm. The slab is one sheet, which is too thin for a step that removes Mo."], "adsorption_energy_eV": {"r²SCAN+rVV10": -0.38, "rev-vdW-DF2": -0.28, "RPBE-D3": -0.28, "HSE06-D3": -0.31, "ωB97M-V": -0.37}, "agreement": "The 5 functionals agree on the sign. They span 0.10 eV, or 26% of r²SCAN+rVV10's value.", "in_r²SCAN+rVV10": {"geometry": {"about": "A bond here is a distance within 0.4 Å of the sum of two covalent radii, or 0.3 Å with H.", "binding": "No atom of it is within bonding distance of the surface, and it has no ordinary hydrogen bond.", "pair_that_comes_nearest_to_a_bond_ang": {"adsorbate N to surface Mo": 3.54}, "height_of_its_lowest_N_over_the_outermost_O_ang": 0.91, "its_most_changed_bonds_free_and_adsorbed_ang": {"N–H": [[1.013, 1.014], [1.013, 1.014], [1.013, 1.014]]}, "largest_move_in_the_slab_but_for_H_ang": {"O": 0.15}, "shortest_distance_to_its_periodic_images_ang": 9.42}, "parts_of_the_energy_eV": {"straining_the_slab": 0.05, "straining_the_adsorbate": 0.0, "joining_the_two_in_those_shapes": -0.43}, "rVV10's_term_within_the_whole_eV": -0.13, "bader_charges_e": {"net_on_the_adsorbate's_atoms": 0.03}, "dipole_of_the_free_adsorbate_debye": 1.5, "shift_of_the_vacuum_level_on_adsorption_eV": -0.35, "vibrations": {"about": "Harmonic and unscaled. The slab is fixed. Modes against the surface are rough, and those under 100 cm⁻¹ aren't listed.", "free_per_cm": [3594, 3594, 3467, 1668, 1667, 1039], "adsorbed_per_cm": [3582, 3579, 3457, 1665, 1651, 1118, 306, 303, 170, 139, 101], "change_of_zero_point_energy_on_adsorption_eV": 0.07}, "other_relaxed_structures": [{"binding": "Its N is bonded to 1 Mo of the surface.", "closest_bonds": ["adsorbate N (which had bonds to 3 H) to surface Mo (which had bonds to 6 O), 2.32 Å"], "energy_from_the_same_zero_eV": -0.38}], "structure": {"about": "In Å, from the slab's nearest atom, with z along the outward normal.", "cell_ang": [[11.036, 0.0, 0.0], [0.0, 11.71, 0.0], [0.0, 0.0, 23.0]], "adsorbate": ["N -1.92 -2.18 0.90", "H -1.14 -1.63 1.24", "H -2.76 -1.73 1.24", "H -1.87 -3.08 1.37"], "nearest_atoms_of_the_slab": ["O 0.00 0.00 0.00", "O -3.80 0.00 0.00", "O 0.07 -4.02 -0.01", "O -3.88 -4.03 -0.02", "O -3.77 -2.06 -1.85", "O -0.04 -2.06 -1.86", "Mo -3.75 -3.80 -1.66", "Mo -0.06 0.11 -1.66", "Mo -0.05 -3.80 -1.66", "Mo -3.75 0.11 -1.66", "O -1.90 -4.09 -2.16", "O -1.90 -0.20 -2.17"]}}, "orbital_levels_from_the_vacuum_eV": {"about": "A thin slab's edges differ from a thick crystal's, and may be those of either face. An empty level within 1.2 eV of the vacuum is left out.", "r²SCAN+rVV10": {"clean_slab_over_the_whole_zone": {"highest_filled": -8.9, "lowest_empty": -6.58}, "free_adsorbate": {"highest_filled": -6.49}, "clean_slab_on_the_mesh": {"highest_filled": -9.01, "lowest_empty": -6.4}, "with_the_adsorbate_on_the_mesh": {"highest_filled": -7.1, "lowest_empty": -6.04, "shares_of_those_on_the_adsorbate": [0.94, 0.0]}}, "HSE06": {"clean_slab_over_the_whole_zone": {"highest_filled": -9.62, "lowest_empty": -6.35}, "free_adsorbate": {"highest_filled": -7.36}, "clean_slab_on_the_mesh": {"highest_filled": -9.74, "lowest_empty": -6.15}, "with_the_adsorbate_on_the_mesh": {"highest_filled": -7.87, "lowest_empty": -5.8, "shares_of_those_on_the_adsorbate": [0.94, 0.0]}}}, "runs_below": "They are those on the slab with its adsorbate, and any that ran out of memory. The references' had like inputs, and are left out with their warnings. The first steps were stopped after six on purpose, which the DFT code can call a failure.", "run_times": ["search for poses with the learned potential PET-MAD-S 1.6.0 and D3 (76 atoms): 629 s on 16 vCPUs (Intel Xeon).", "r²SCAN+rVV10 first steps from several poses in the DFT code, 3 runs (76 atoms): 358 to 1,521 s each on 8 vCPUs (AMD EPYC, Intel Xeon).", "r²SCAN+rVV10 relaxation, 2 runs (76 atoms): 172 to 482 s each on 8 vCPUs (Intel Xeon).", "r²SCAN+rVV10 forces at displaced structures, for vibrations, in the DFT code (76 atoms): 1,074 s on 8 vCPUs (AMD EPYC).", "r²SCAN+rVV10 single point, 2 runs (76 atoms): 264 to 392 s each on 8 vCPUs (AMD EPYC, Intel Xeon).", "rev-vdW-DF2 and RPBE single points (76 atoms): 78 s on 8 vCPUs (AMD EPYC).", "HSE06 single point (76 atoms): 24 s on one H200.", "ωB97M-V single point (76 atoms): 43 s on one H200."]}